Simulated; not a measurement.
{"material": "amorphous Si₄₆C₂₅N₁₉H₁₀ at 2.580 g/cm³", "nominal_atomic_percent": {"C": 25.0, "H": 10.0, "N": 19.0, "Si": 46.0}, "how_its_cells_were_made": "Learned potentials (NEPs) cooled 6 melts of about 110 atoms (starting temperature 3700 to 4000 K) at 8.2 to 140 K/ps, at the stated density. Of several coolings of each, the amorphous one of lowest energy was annealed by the learned potential PET-MAD. The amorphous ones were 6 from the NEP fitted to PBEsol. VASP, in r²SCAN+rVV10 without spin, then relaxed each glass's atoms at 0 K. Springs hindered gas molecules from forming while it was hot. The density is an input. So fast a quench leaves far more dangling bonds than a real film has, and the composition may really crystallise or unmix.", "cell": "Number 6 of 6. One cell's values scatter about the glass's.", "atoms_in_the_cell": {"C": 27, "H": 11, "N": 21, "Si": 51}, "structure": {"method": "A learned potential's quench, last relaxed in r²SCAN+rVV10 by our DFT code.", "cubic_cell_side_angstrom": 10.989, "positions_angstrom": {"C": [[6.91, 3.44, 6.61], [9.2, 0.66, 10.48], [1.83, 8.06, 8.55], [9.51, 1.22, 2.55], [1.19, 0.03, 10.83], [4.56, 4.72, 7.85], [9.47, 2.37, 5.2], [0.04, 2.91, 0.34], [0.08, 10.85, 7.84], [2.5, 4.43, 1.32], [2.66, 0.63, 5.71], [1.41, 10.47, 2.77], [5.93, 10.1, 6.98], [9.72, 3.16, 8.23], [10.67, 7.79, 6.75], [1.86, 9.0, 5.64], [10.61, 4.27, 2.92], [4.05, 1.23, 2.91], [8.24, 0.7, 7.39], [9.99, 9.29, 1.69], [9.09, 6.69, 0.81], [6.21, 7.45, 8.18], [7.93, 4.96, 3.97], [7.91, 3.44, 0.85], [7.16, 4.79, 9.57], [10.2, 10.23, 4.93], [5.42, 0.64, 7.03]], "H": [[6.74, 5.62, 1.46], [6.56, 8.5, 3.35], [2.71, 7.96, 3.26], [4.68, 0.9, 0.16], [2.05, 6.34, 6.31], [5.92, 6.28, 5.37], [0.7, 4.73, 9.57], [0.5, 6.46, 10.44], [0.29, 5.54, 8.03], [2.26, 5.64, 9.05], [4.88, 6.0, 10.09]], "N": [[1.26, 2.19, 3.85], [1.98, 8.29, 0.52], [3.09, 10.69, 8.57], [6.73, 0.21, 1.57], [6.71, 7.98, 0.31], [10.08, 7.13, 3.81], [10.51, 8.84, 9.91], [8.07, 7.65, 5.59], [6.72, 7.52, 3.14], [7.48, 0.18, 4.54], [4.33, 8.46, 10.06], [8.59, 8.92, 7.95], [10.32, 4.96, 5.74], [5.22, 4.23, 2.6], [6.69, 10.14, 9.63], [3.85, 9.78, 1.4], [4.45, 6.81, 1.47], [8.68, 5.93, 7.68], [6.8, 2.53, 3.55], [4.1, 3.16, 5.12], [1.19, 2.9, 6.54]], "Si": [[7.61, 0.95, 2.96], [8.91, 0.54, 5.57], [1.55, 7.67, 6.8], [6.52, 3.2, 10.34], [7.44, 10.17, 8.04], [6.0, 8.52, 9.81], [1.57, 1.79, 0.4], [5.69, 5.75, 8.87], [9.83, 5.36, 4.09], [10.48, 10.53, 3.0], [1.51, 0.28, 8.99], [3.58, 0.82, 7.34], [7.82, 3.34, 4.97], [8.46, 8.42, 0.47], [10.34, 9.06, 8.15], [0.92, 10.55, 6.03], [4.97, 8.53, 7.2], [8.62, 5.07, 10.89], [3.36, 3.39, 10.89], [10.29, 6.05, 7.07], [2.1, 1.26, 2.63], [3.34, 8.96, 8.7], [10.5, 3.35, 6.45], [4.88, 0.23, 1.47], [2.05, 9.93, 1.11], [7.15, 6.59, 4.55], [2.23, 2.35, 5.28], [10.48, 3.96, 9.83], [10.45, 10.22, 10.99], [7.67, 10.61, 0.01], [2.43, 9.25, 3.94], [5.98, 10.9, 5.34], [10.48, 2.56, 3.6], [6.19, 7.01, 1.6], [3.7, 8.2, 0.63], [0.99, 7.8, 10.11], [8.09, 4.33, 8.02], [3.06, 4.41, 8.82], [7.04, 4.05, 2.49], [9.73, 8.27, 5.2], [9.62, 1.18, 8.52], [6.75, 1.82, 7.66], [3.99, 5.19, 1.83], [3.89, 10.95, 4.38], [9.97, 7.52, 2.13], [4.9, 2.77, 3.58], [0.75, 4.14, 1.59], [9.4, 2.06, 0.83], [5.06, 3.89, 6.42], [7.88, 7.45, 7.36], [2.03, 2.51, 8.07]]}}, "density": {"method": "It's an input.", "g_per_cm3": 2.58}, "pressure": {"method": "The static pressure at that density, in r²SCAN+rVV10 by our DFT code.", "known_error": "It was within 1.5 GPa of VASP's in 19 films. It depends on the quench, and isn't a prediction of a deposited film's stress.", "gpa": -6.0}, "thermal_conductivity": {"method": "Calculated by the harmonic theory of Allen and Feldman, in r²SCAN+rVV10 without spin, by our plane-wave PAW DFT code. That relaxed the cell's atoms again at its volume, to 0.003 eV/Å, and found its force constants by perturbation theory, at 500 eV and the k-point (¼, ¼, ¼). They were interpolated to 4×4×4 wavevectors. The long-ranged forces of the Born charges are left out in this cell, where the filled and empty levels at that k-point, which may be a defect's, lie within 0.5 eV, and the levels there are smeared by 0.05 eV. A mode's diffusivity sums its couplings to the others by the heat flux, and we gave that sum's delta function a Gaussian's standard deviation of 1.6 meV, which is four spacings of the lower half of the modes. The modes have Bose–Einstein statistics, and the structure is frozen at every temperature. Anharmonicity, the long free paths of sound waves, any electrons' heat and a film's interfaces are left out.", "known_error": "It failed its check, and can read far too low. For 17 films of silicon nitride, silicon and carbon at room temperature, it gave a median 0.7 of the measured value, and 0.4 to 1.0 for eight in ten. It told them apart no better than one constant does. Hydrogenated silicon came out at a third of the measured value, and a bulk diamond-like carbon at under a tenth. Three carbon films read 0.8 to 1.5 at room temperature, and 0.4 to 0.9 at 100 K.", "cautions": ["Some of these results are doubtful; see the notes after them."], "at_300_k_w_per_m_k": 1.01, "along_x_y_and_z_at_300_k_w_per_m_k": [1.05, 0.858, 1.13], "by_temperature_w_per_m_k": {"100 K": 0.428, "150 K": 0.658, "200 K": 0.821, "250 K": 0.934, "300 K": 1.01, "400 K": 1.12, "500 K": 1.17, "600 K": 1.21}, "notes_on_the_results": {"cautions": ["In this cell, halving or doubling the Gaussian changes the value at 100 K by 17%."]}}, "run_times": ["r²SCAN+rVV10 relaxation, perturbation theory and Allen–Feldman sums in our DFT code (110 atoms): 548 s on 16 vCPUs (AMD EPYC)."]}